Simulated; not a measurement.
{"formula": "MnSnVSe3", "space_group": "Cmcm", "property": "electric field gradients and quadrupole couplings", "method": {"name": "r²SCAN", "program": "dft", "known_error": "In our tests on 74 crystals, none a known magnet or with a U, 83 quadrupole couplings lay typically 10% from the measured ones, but small ones can be far off, and in four salts with nearly degenerate d orbitals Fe's Mössbauer splittings were mostly 1.6 to 3 times too large."}, "notes": ["The gradients are for atoms at rest. Vzz is the tensor's principal value of largest size. A coupling is the size of eQVzz/h, for the isotope's tabulated quadrupole moment Q (Stone, IAEA, INDC(NDS)-0833, 2021). A site's number counts its element's sites in the structure's order.", "Spin–orbit coupling is left out, which can move the gradients at and beside Sn. In our tests it moved some heavy elements' by next to nothing, and Bi's in Bi₂Se₃ by over half.", "The gradients are those of the magnetic state, whose order, uneven filling of the orbitals or slight distortion can give a site a gradient or an asymmetry that the structure's symmetry forbids. Where it makes a site's atoms differ, the largest is given. An NQR line leaves out the hyperfine field of that order, which would split it.", "The remaining notes are on the crystal's structure and ground state.", "A non-collinear magnetic order, of which none was calculated, may be lower.", "Without a U, r²SCAN can turn an insulating sulfide or selenide with moments into a metal, as r²SCAN did GaV₄S₈ in our tests, though most such metals had no gap in HSE06 either.", "r²SCAN can give a metal moments that are too large, or that the real one lacks, and can choose the wrong order."], "caution": "Some of these results are doubtful; see the notes after them.", "values": {"sites": {"Mn": {"Vzz_1e21_V_per_m2": 2.0, "asymmetry": 0.75, "isotope": "55Mn", "quadrupole_coupling_size_MHz": 16.0, "highest_NQR_line_MHz": 4.4}, "Sn": {"Vzz_1e21_V_per_m2": 10.5, "asymmetry": 0.47}, "V": {"Vzz_1e21_V_per_m2": -2.1, "asymmetry": 0.96, "Vzz_axis": "at 90° to its shortest bond (to Se)", "isotope": "51V", "quadrupole_coupling_size_MHz": 2.65, "highest_NQR_line_MHz": 0.511}, "Se1": {"Vzz_1e21_V_per_m2": 8.15, "asymmetry": 0.77}, "Se2": {"Vzz_1e21_V_per_m2": 20.9, "asymmetry": 0.15}}}, "structure": {"cell": {"a": 3.683, "b": 15.461, "c": 9.744}, "sites": [["Mn", "4c", 0, 0.3561, 0.25], ["Sn", "4c", 0, 0.7156, 0.25], ["V", "4a", 0, 0, 0], ["Se", "4c", 0, -0.0338, 0.25], ["Se", "8f", 0, 0.3803, -0.025]], "relaxed_in": "r²SCAN", "starting_structure": "a calculated one from the Alexandria database"}, "ground_state": {"method": "r²SCAN", "program": "dft", "energy_above_hull_meV_per_atom": 156, "magnetic_order": "antiferromagnetic"}, "notes_on_the_results": {"notes": ["By Löwdin's projections, V's d orbitals hold 3.73 electrons, and dxy + dx²−y² − (dxz + dyz)/2 − dz² is −0.18, with z along the axis of Vzz. These counts move charge from anions to cations, so they compare only between sites with like neighbours, and to about 0.03 electron. A positive imbalance makes Vzz more positive, but uneven p orbitals, which aren't counted, often outweigh it.", "At Mn, Sn, Se1 and Se2, a coarser mesh of k-points may change the gradient by up to a quarter, or by 0.04 × 10²¹ V/m² where it is small.", "Where the asymmetry is near 1, Vzz's sign and axis say little.", "The remaining notes are on the crystal's structure and ground state.", "The crystal's relaxation moved far from the starting structure.", "In its magnetic order, a distortion strains the crystal by up to 0.9% and shifts atoms by up to 0.04 Å, which is averaged out in the structure that is given."]}, "run_times": {"this_property": ["r²SCAN single point with electric field gradients, 2 runs (24 atoms, spin-polarised): 2.9 min (168 k-points) and 4.6 min (360 k-points) on 16 vCPUs (Intel Xeon).", "r²SCAN single point (24 atoms, 160 k-points, spin-polarised): 87 s on 16 vCPUs (AMD EPYC).", "Together these used 2.4 vCPU-hours."]}}